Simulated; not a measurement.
{"material": "amorphous Hf₀.₇Ti₀.₃O₂ on Si₃Ge", "family": "amorphous insulators on silicon, germanium and other cubic channels", "design": {"channel": "Si3Ge", "host": "Hf", "guest": "Ti", "share": 0.3, "nitrogen": 0}, "what": "one periodic stack of amorphous Hf₀.₇Ti₀.₃O₂ and Si₃Ge(001), with two interfaces", "formula": "Hf26Ti11Ge24O90Si64", "method": "A stack is periodic, with two abrupt interfaces on Si₃Ge(001), and has no native oxide, interlayer, hydrogen or fixed charge. The insulator has just enough extra anions to take the electrons of the faces' cut bonds. The channel is an unstrained, ordered cell of eight atoms, and not a random alloy. The insulator was melted and quenched between the faces by the learned potential PET-MAD, with every mass set to 25 u, under restraints that keep the channel whole, its back bonds free of anions, the anions apart and the film unpolarised. Then r²SCAN relaxed it for up to about eight steps at one k-point, with the channel's inner planes held, and lined up the two sides by the potentials at their atoms. The insulator's edges are medians over 6 cells of the glass alone, which PET-MAD quenched and r²SCAN relaxed. They are from PBE0 with 1/ε∞ of exact exchange, in one snapshot of PET-MAD's zero-point and 300 K vibrations. The channel's edges are HSE06's at r²SCAN's lattice, with the valence edge raised as spin–orbit coupling raises r²SCAN's. The code is our DFT code, but for the channel's lattice and spin–orbit shift and the glass's ε∞, which are VASP's.", "check_against_measurements": {"summary": "This method failed its check, against internal photoemission from one group on 12 channels and photoemission from seven groups on silicon. Between channels, a change in the insulator's conduction edge over the channel's valence edge was 0.68 eV off (root mean square), where 0.5 was allowed and predicting no change gives 0.70. A change of insulator was 0.69 eV off for electrons, against 0.64, and 0.87 for holes, against 0.92. Without silica, both were about twice as far off as predicting no change. Against internal photoemission, the conduction edges of insulators other than silica lay 0.5 eV too low on silicon, on average, and 0.5 eV too high on germanium. Barriers for holes were 0.7 eV too high on average, and Al₂O₃'s and HfO₂'s on silicon 0.9 to 2.3 eV too high. Nine of the alloy channels weren't compared, SiGe among them. The channel's gap, which the barrier for electrons subtracts, is unchecked, as are the density, the permittivity and the bonds.", "properties": {}}, "caveats": ["The potential feels no long-range field, and it sets where the ions near the interface end up, and so the interface's dipole. Melting eight pairs again in r²SCAN moved their mean barriers by up to 0.7 eV, and the standard errors leave that out.", "A stack has a gap if r²SCAN gives it over 0.3 eV at its one k-point. The others are averaged in, and the mean is unsound if they are the majority.", "By our own rule, a cell is partly crystallised if its cations' strongest Bragg peak is over half a perfect crystal's. Glassy ones have 0.15 to 0.4 of it, and some lie between.", "The hybrid's gaps of these glasses can miss those of real films by about 2 eV either way. Silica's is 9.9 eV against a measured 8.9 (Afanas'ev and Stesmans, 2000)."], "against_photoemission": "This very pair wasn't compared. In the check's HfO₂ on Si, the insulator's conduction edge over the channel's valence edge is 0.65 eV below the median of 3 series of measurements (whose values span 0.1 eV), and the barrier for holes is 1.12 eV above the median of 6 series of measurements (whose values span 0.6 eV). In the check's Hf₀.₇Si₀.₃O₂ on Si, the insulator's conduction edge over the channel's valence edge is 0.37 eV below the median of 2 series of measurements (whose values span 0.5 eV), and the barrier for holes is 1.20 eV above the median of 2 series of measurements (whose values span 0.6 eV). In the check's Hf₀.₉Si₀.₁O₂ on Si, the insulator's conduction edge over the channel's valence edge is 0.25 eV below one group's measured value, and the barrier for holes is 0.63 eV above one group's measured value. This design may miss by another amount.", "this_stack": {"electron_barrier_ev": 0.669, "hole_barrier_ev": 3.707, "r2scan_gap_at_one_k_point_ev": 0.119}, "mean_of_all_stacks": {"electron_barrier_ev": 0.998, "hole_barrier_ev": 3.378, "percent_with_a_gap": 80.0}, "partly_crystallised": false, "strongest_bragg_peak_of_the_cations": 0.259, "mean_atom_of_the_channel_faces": {"bonds_to_insulator_anions": 2.0, "bonds_to_insulator_cations": 0.0, "bonds_along_the_face": 0.0, "share_with_under_four_bonds": 0.0}, "largest_force_left_ev_angstrom": 0.08, "quench_ps": 13.8, "structure_from_learned_potential": {"lattice_angstrom": [[10.99, 0.0, 0.0], [0.0, 10.99, 0.0], [0.0, 0.0, 31.226]], "sites_fractional": [["Si", 0.9733, 0.9746, 0.4456], ["Si", 0.2614, 0.2793, 0.4425], ["Si", 0.0552, 0.5495, 0.4479], ["Si", 0.2519, 0.7535, 0.4311], ["Si", 0.4557, 0.9512, 0.4409], ["Si", 0.7478, 0.2783, 0.448], ["Si", 0.4667, 0.4851, 0.4374], ["Si", 0.7732, 0.7633, 0.4471], ["Ge", 0.1186, 0.3833, 0.3991], ["Si", 0.3686, 0.1216, 0.4013], ["Ge", 0.1131, 0.8802, 0.3956], ["Si", 0.3749, 0.6254, 0.3909], ["Ge", 0.6151, 0.3731, 0.3979], ["Si", 0.8641, 0.1266, 0.4047], ["Ge", 0.6203, 0.8609, 0.4007], ["Si", 0.8881, 0.6289, 0.4024], ["Si", 0.9929, 0.2478, 0.3563], ["Ge", 0.2473, 0.0043, 0.3526], ["Si", 0.9965, 0.7482, 0.352], ["Ge", 0.2464, 0.4966, 0.3503], ["Si", 0.4952, 0.2429, 0.3538], ["Ge", 0.7459, 0.9999, 0.3558], ["Si", 0.5029, 0.7481, 0.3507], ["Ge", 0.7539, 0.5025, 0.3557], ["Si", 0.1236, 0.1264, 0.308], ["Si", 0.3764, 0.3736, 0.308], ["Si", 0.1236, 0.6264, 0.308], ["Si", 0.3764, 0.8736, 0.308], ["Si", 0.6236, 0.1264, 0.308], ["Si", 0.8764, 0.3736, 0.308], ["Si", 0.6236, 0.6264, 0.308], ["Si", 0.8764, 0.8736, 0.308], ["Si", 0.9986, 0.0014, 0.2649], ["Si", 0.2514, 0.2486, 0.2649], ["Si", 0.9986, 0.5014, 0.2649], ["Si", 0.2514, 0.7486, 0.2649], ["Si", 0.4986, 0.0014, 0.2649], ["Si", 0.7514, 0.2486, 0.2649], ["Si", 0.4986, 0.5014, 0.2649], ["Si", 0.7514, 0.7486, 0.2649], ["Ge", 0.1236, 0.3736, 0.2209], ["Si", 0.3764, 0.1264, 0.2209], ["Ge", 0.1236, 0.8736, 0.2209], ["Si", 0.3764, 0.6264, 0.2209], ["Ge", 0.6236, 0.3736, 0.2209], ["Si", 0.8764, 0.1264, 0.2209], ["Ge", 0.6236, 0.8736, 0.2209], ["Si", 0.8764, 0.6264, 0.2209], ["Si", 0.9986, 0.2486, 0.176], ["Ge", 0.2514, 0.0014, 0.176], ["Si", 0.9986, 0.7486, 0.176], ["Ge", 0.2514, 0.5014, 0.176], ["Si", 0.4986, 0.2486, 0.176], ["Ge", 0.7514, 0.0014, 0.176], ["Si", 0.4986, 0.7486, 0.176], ["Ge", 0.7514, 0.5014, 0.176], ["Si", 0.1236, 0.1264, 0.132], ["Si", 0.3764, 0.3736, 0.132], ["Si", 0.1236, 0.6264, 0.132], ["Si", 0.3764, 0.8736, 0.132], ["Si", 0.6236, 0.1264, 0.132], ["Si", 0.8764, 0.3736, 0.132], ["Si", 0.6236, 0.6264, 0.132], ["Si", 0.8764, 0.8736, 0.132], ["Si", 0.9999, 0.9997, 0.0899], ["Si", 0.2597, 0.2429, 0.0891], ["Si", 0.0, 0.4996, 0.0874], ["Si", 0.2554, 0.7482, 0.0891], ["Si", 0.5014, 0.9967, 0.0883], ["Si", 0.75, 0.2548, 0.0891], ["Si", 0.4981, 0.5027, 0.0876], ["Si", 0.755, 0.7476, 0.0882], ["Ge", 0.1365, 0.371, 0.0471], ["Si", 0.3829, 0.1198, 0.043], ["Ge", 0.1227, 0.8684, 0.0472], ["Si", 0.3882, 0.6391, 0.043], ["Ge", 0.6205, 0.3741, 0.0431], ["Si", 0.8877, 0.1385, 0.0488], ["Ge", 0.6284, 0.8706, 0.0442], ["Si", 0.8805, 0.6301, 0.0422], ["Si", 0.0373, 0.2281, 0.004], ["Ge", 0.2352, 0.0032, 0.0002], ["Si", 0.0293, 0.7307, 0.9991], ["Ge", 0.2447, 0.5193, 0.0034], ["Si", 0.5262, 0.2221, 0.9996], ["Ge", 0.7478, 0.0252, 0.0072], ["Si", 0.5279, 0.7412, 0.9942], ["Ge", 0.733, 0.5214, 0.9989], ["Hf", 0.8484, 0.3957, 0.7178], ["Hf", 0.0502, 0.3859, 0.8177], ["O", 0.4182, 0.5903, 0.8183], ["O", 0.9122, 0.4299, 0.6569], ["O", 0.8194, 0.5689, 0.7296], ["O", 0.8607, 0.3732, 0.4547], ["O", 0.2457, 0.9467, 0.8658], ["O", 0.711, 0.5888, 0.6267], ["O", 0.7744, 0.9795, 0.8701], ["O", 0.3857, 0.3055, 0.6045], ["Hf", 0.4356, 0.2255, 0.8959], ["Hf", 0.9083, 0.1447, 0.7799], ["O", 0.4798, 0.876, 0.7476], ["Ti", 0.8875, 0.3586, 0.9217], ["O", 0.2098, 0.0534, 0.7824], ["O", 0.4884, 0.9034, 0.6433], ["Ti", 0.5784, 0.6517, 0.8517], ["O", 0.2659, 0.1805, 0.8901], ["O", 0.5013, 0.6187, 0.8996], ["O", 0.2684, 0.931, 0.7141], ["O", 0.9624, 0.56, 0.8096], ["Hf", 0.3355, 0.4213, 0.8039], ["O", 0.9671, 0.4053, 0.8752], ["O", 0.5672, 0.7146, 0.6988], ["O", 0.2651, 0.7755, 0.8037], ["O", 0.6954, 0.2748, 0.498], ["O", 0.0317, 0.8543, 0.6838], ["Ti", 0.7986, 0.4536, 0.6097], ["O", 0.495, 0.0358, 0.8909], ["O", 0.4956, 0.4566, 0.6664], ["O", 0.35, 0.8481, 0.4557], ["Hf", 0.9309, 0.7189, 0.7171], ["O", 0.8363, 0.7506, 0.7761], ["O", 0.6889, 0.3231, 0.7091], ["O", 0.611, 0.6767, 0.782], ["O", 0.9845, 0.0793, 0.7269], ["O", 0.9741, 0.3166, 0.758], ["Hf", 0.5074, 0.3294, 0.7154], ["O", 0.9881, 0.3035, 0.9634], ["O", 0.0582, 0.5902, 0.6922], ["O", 0.0238, 0.5005, 0.4955], ["Ti", 0.668, 0.8087, 0.7472], ["O", 0.0352, 0.9553, 0.5913], ["O", 0.2937, 0.4852, 0.9511], ["O", 0.1633, 0.6541, 0.4568], ["O", 0.5066, 0.4815, 0.5701], ["Ti", 0.4814, 0.0834, 0.5327], ["O", 0.3629, 0.3868, 0.4524], ["O", 0.8699, 0.8727, 0.4592], ["Hf", 0.3779, 0.0413, 0.753], ["O", 0.8186, 0.2118, 0.9081], ["O", 0.3985, 0.3898, 0.867], ["O", 0.7873, 0.4655, 0.9493], ["Hf", 0.0412, 0.0881, 0.5471], ["O", 0.1241, 0.119, 0.9877], ["O", 0.6254, 0.6355, 0.9826], ["O", 0.0315, 0.023, 0.893], ["O", 0.7236, 0.7017, 0.491], ["Ti", 0.8717, 0.0593, 0.9098], ["Hf", 0.2278, 0.5433, 0.7158], ["Hf", 0.2697, 0.3028, 0.5477], ["O", 0.5972, 0.2312, 0.8609], ["O", 0.5239, 0.7475, 0.5557], ["Hf", 0.329, 0.5527, 0.8955], ["O", 0.7799, 0.8218, 0.7055], ["O", 0.4243, 0.666, 0.6333], ["O", 0.518, 0.5437, 0.4815], ["Hf", 0.3951, 0.8117, 0.6869], ["O", 0.6029, 0.1296, 0.5649], ["O", 0.8305, 0.9919, 0.9595], ["Ti", 0.376, 0.4591, 0.6133], ["O", 0.1735, 0.1789, 0.5734], ["O", 0.9683, 0.9743, 0.7993], ["O", 0.0633, 0.7653, 0.7602], ["O", 0.7326, 0.1702, 0.8004], ["O", 0.4781, 0.8167, 0.9538], ["O", 0.4653, 0.2688, 0.9558], ["Hf", 0.6163, 0.0524, 0.8358], ["Hf", 0.1154, 0.6692, 0.8163], ["O", 0.1703, 0.51, 0.7759], ["O", 0.238, 0.4759, 0.656], ["Ti", 0.5669, 0.608, 0.6558], ["Hf", 0.7805, 0.5789, 0.7986], ["Hf", 0.1216, 0.858, 0.9064], ["O", 0.7772, 0.3986, 0.7841], ["O", 0.4406, 0.1662, 0.7145], ["Hf", 0.6071, 0.6113, 0.5292], ["O", 0.9515, 0.4581, 0.5795], ["O", 0.0127, 0.7997, 0.9539], ["Hf", 0.4124, 0.841, 0.5925], ["O", 0.0174, 0.7804, 0.856], ["O", 0.041, 0.0144, 0.4896], ["O", 0.2255, 0.4629, 0.5776], ["O", 0.347, 0.412, 0.7368], ["O", 0.9327, 0.2261, 0.5385], ["O", 0.2562, 0.9358, 0.9485], ["O", 0.5145, 0.347, 0.783], ["Hf", 0.852, 0.8536, 0.8296], ["O", 0.7446, 0.7067, 0.8521], ["O", 0.6533, 0.4921, 0.8408], ["O", 0.5213, 0.0073, 0.483], ["Ti", 0.0904, 0.8405, 0.6282], ["Hf", 0.3985, 0.8794, 0.899], ["O", 0.3728, 0.9873, 0.5596], ["Hf", 0.0737, 0.516, 0.6252], ["Ti", 0.4125, 0.7404, 0.7886], ["O", 0.19, 0.5232, 0.8516], ["Hf", 0.0959, 0.9481, 0.7429], ["O", 0.3391, 0.6771, 0.73], ["O", 0.4874, 0.8087, 0.8436], ["O", 0.1216, 0.619, 0.9907], ["Ti", 0.6493, 0.3342, 0.8164], ["O", 0.204, 0.2509, 0.4896], ["O", 0.4634, 0.0778, 0.8058], ["Hf", 0.8939, 0.391, 0.518], ["O", 0.7377, 0.4721, 0.5451], ["O", 0.4373, 0.2477, 0.5259], ["O", 0.6956, 0.9246, 0.7933], ["O", 0.2124, 0.291, 0.8153], ["Hf", 0.1659, 0.1077, 0.8459], ["O", 0.0515, 0.687, 0.6115], ["O", 0.004, 0.201, 0.8305], ["O", 0.2617, 0.7294, 0.8991], ["Hf", 0.6036, 0.3135, 0.5541], ["O", 0.7046, 0.3246, 0.6085], ["O", 0.2575, 0.8286, 0.6327], ["O", 0.6352, 0.129, 0.9874]]}, "structure_after_r2scan": {"lattice_angstrom": [[10.99, 0.0, 0.0], [0.0, 10.99, 0.0], [0.0, 0.0, 31.226]], "sites_fractional": [["Si", 0.9681, 0.9754, 0.4435], ["Si", 0.2642, 0.2803, 0.44], ["Si", 0.0541, 0.5501, 0.4451], ["Si", 0.2499, 0.7545, 0.4286], ["Si", 0.4547, 0.952, 0.4384], ["Si", 0.7445, 0.2764, 0.4456], ["Si", 0.4675, 0.4872, 0.435], ["Si", 0.7706, 0.7627, 0.4449], ["Ge", 0.1186, 0.3831, 0.3983], ["Si", 0.3686, 0.122, 0.4003], ["Ge", 0.1099, 0.8819, 0.3948], ["Si", 0.3741, 0.627, 0.3897], ["Ge", 0.6156, 0.3755, 0.3962], ["Si", 0.8622, 0.1282, 0.4039], ["Ge", 0.6187, 0.8611, 0.3995], ["Si", 0.8877, 0.6299, 0.4017], ["Si", 0.9926, 0.2481, 0.3555], ["Ge", 0.2473, 0.004, 0.3519], ["Si", 0.9959, 0.748, 0.3512], ["Ge", 0.2467, 0.4968, 0.3496], ["Si", 0.4951, 0.2432, 0.3529], ["Ge", 0.7465, 0.9998, 0.3549], ["Si", 0.5025, 0.748, 0.3497], ["Ge", 0.7556, 0.5039, 0.3547], ["Si", 0.1236, 0.1264, 0.308], ["Si", 0.3764, 0.3736, 0.308], ["Si", 0.1236, 0.6264, 0.308], ["Si", 0.3764, 0.8736, 0.308], ["Si", 0.6236, 0.1264, 0.308], ["Si", 0.8764, 0.3736, 0.308], ["Si", 0.6236, 0.6264, 0.308], ["Si", 0.8764, 0.8736, 0.308], ["Si", 0.9986, 0.0014, 0.2649], ["Si", 0.2514, 0.2486, 0.2649], ["Si", 0.9986, 0.5014, 0.2649], ["Si", 0.2514, 0.7486, 0.2649], ["Si", 0.4986, 0.0014, 0.2649], ["Si", 0.7514, 0.2486, 0.2649], ["Si", 0.4986, 0.5014, 0.2649], ["Si", 0.7514, 0.7486, 0.2649], ["Ge", 0.1236, 0.3736, 0.2209], ["Si", 0.3764, 0.1264, 0.2209], ["Ge", 0.1236, 0.8736, 0.2209], ["Si", 0.3764, 0.6264, 0.2209], ["Ge", 0.6236, 0.3736, 0.2209], ["Si", 0.8764, 0.1264, 0.2209], ["Ge", 0.6236, 0.8736, 0.2209], ["Si", 0.8764, 0.6264, 0.2209], ["Si", 0.9986, 0.2486, 0.176], ["Ge", 0.2514, 0.0014, 0.176], ["Si", 0.9986, 0.7486, 0.176], ["Ge", 0.2514, 0.5014, 0.176], ["Si", 0.4986, 0.2486, 0.176], ["Ge", 0.7514, 0.0014, 0.176], ["Si", 0.4986, 0.7486, 0.176], ["Ge", 0.7514, 0.5014, 0.176], ["Si", 0.1236, 0.1264, 0.132], ["Si", 0.3764, 0.3736, 0.132], ["Si", 0.1236, 0.6264, 0.132], ["Si", 0.3764, 0.8736, 0.132], ["Si", 0.6236, 0.1264, 0.132], ["Si", 0.8764, 0.3736, 0.132], ["Si", 0.6236, 0.6264, 0.132], ["Si", 0.8764, 0.8736, 0.132], ["Si", 0.9993, 0.9999, 0.0897], ["Si", 0.2574, 0.2442, 0.0889], ["Si", 0.9986, 0.4997, 0.0875], ["Si", 0.2547, 0.749, 0.0889], ["Si", 0.5007, 0.9963, 0.0881], ["Si", 0.7497, 0.2552, 0.0887], ["Si", 0.498, 0.5021, 0.0874], ["Si", 0.7535, 0.7482, 0.088], ["Ge", 0.1321, 0.3704, 0.0462], ["Si", 0.3802, 0.1191, 0.0428], ["Ge", 0.1211, 0.8683, 0.0463], ["Si", 0.3855, 0.637, 0.0425], ["Ge", 0.6193, 0.3736, 0.0418], ["Si", 0.8854, 0.1369, 0.0479], ["Ge", 0.626, 0.8699, 0.043], ["Si", 0.878, 0.6289, 0.0419], ["Si", 0.0347, 0.2259, 0.0031], ["Ge", 0.2321, 0.0038, 0.9997], ["Si", 0.0265, 0.7284, 0.9994], ["Ge", 0.2399, 0.5195, 0.0038], ["Si", 0.5229, 0.2199, 0.9997], ["Ge", 0.7436, 0.026, 0.0069], ["Si", 0.5247, 0.7378, 0.994], ["Ge", 0.7305, 0.5223, 0.9983], ["Hf", 0.8392, 0.388, 0.7169], ["Hf", 0.0402, 0.3784, 0.8162], ["O", 0.4131, 0.5836, 0.8169], ["O", 0.9045, 0.4202, 0.6559], ["O", 0.8116, 0.5609, 0.7288], ["O", 0.8551, 0.3722, 0.4544], ["O", 0.2376, 0.9406, 0.8647], ["O", 0.7039, 0.5801, 0.6257], ["O", 0.768, 0.9747, 0.8689], ["O", 0.3763, 0.2943, 0.6042], ["Hf", 0.4302, 0.2209, 0.8961], ["Hf", 0.9004, 0.1361, 0.7785], ["O", 0.4707, 0.87, 0.7461], ["Ti", 0.8828, 0.3558, 0.9214], ["O", 0.2018, 0.0461, 0.7818], ["O", 0.4851, 0.8935, 0.6431], ["Ti", 0.5701, 0.6435, 0.8517], ["O", 0.2619, 0.174, 0.8881], ["O", 0.4916, 0.6118, 0.8991], ["O", 0.2596, 0.9266, 0.7126], ["O", 0.9549, 0.5545, 0.8084], ["Hf", 0.3263, 0.4159, 0.804], ["O", 0.9602, 0.3997, 0.8737], ["O", 0.5604, 0.7054, 0.6982], ["O", 0.2581, 0.7677, 0.8021], ["O", 0.6828, 0.267, 0.494], ["O", 0.0253, 0.8453, 0.6832], ["Ti", 0.7936, 0.4467, 0.6084], ["O", 0.4872, 0.0308, 0.8896], ["O", 0.4886, 0.4479, 0.6652], ["O", 0.3479, 0.8504, 0.4527], ["Hf", 0.9249, 0.7105, 0.7167], ["O", 0.8285, 0.7438, 0.7753], ["O", 0.679, 0.3176, 0.7089], ["O", 0.6045, 0.6706, 0.7805], ["O", 0.9798, 0.0721, 0.7257], ["O", 0.9651, 0.3086, 0.7562], ["Hf", 0.4969, 0.3225, 0.7149], ["O", 0.9869, 0.2993, 0.9612], ["O", 0.0492, 0.5802, 0.6913], ["O", 0.0233, 0.5016, 0.4932], ["Ti", 0.6618, 0.8023, 0.7464], ["O", 0.0232, 0.945, 0.5906], ["O", 0.2865, 0.479, 0.951], ["O", 0.1625, 0.6542, 0.4543], ["O", 0.4993, 0.4698, 0.5681], ["Ti", 0.4822, 0.0735, 0.5318], ["O", 0.3669, 0.3858, 0.4495], ["O", 0.8639, 0.8748, 0.4573], ["Hf", 0.3685, 0.035, 0.752], ["O", 0.811, 0.2104, 0.9064], ["O", 0.3896, 0.3845, 0.8667], ["O", 0.7844, 0.4645, 0.948], ["Hf", 0.0268, 0.0791, 0.5462], ["O", 0.1211, 0.1177, 0.9852], ["O", 0.6229, 0.6346, 0.98], ["O", 0.0238, 0.0178, 0.8913], ["O", 0.721, 0.6992, 0.4887], ["Ti", 0.8645, 0.0577, 0.9089], ["Hf", 0.2201, 0.5352, 0.7152], ["Hf", 0.2639, 0.2897, 0.5466], ["O", 0.5887, 0.2249, 0.8595], ["O", 0.5268, 0.7406, 0.5561], ["Hf", 0.3194, 0.5461, 0.896], ["O", 0.7738, 0.8131, 0.7045], ["O", 0.4184, 0.6576, 0.6317], ["O", 0.5158, 0.5445, 0.4799], ["Hf", 0.3866, 0.8059, 0.6864], ["O", 0.6054, 0.1236, 0.5629], ["O", 0.8237, 0.9907, 0.958], ["Ti", 0.3697, 0.4488, 0.6112], ["O", 0.1693, 0.1584, 0.5685], ["O", 0.9584, 0.966, 0.7977], ["O", 0.0556, 0.7574, 0.7599], ["O", 0.7238, 0.1634, 0.7988], ["O", 0.472, 0.811, 0.9529], ["O", 0.4594, 0.2643, 0.9554], ["Hf", 0.6093, 0.0462, 0.8353], ["Hf", 0.1083, 0.663, 0.8166], ["O", 0.1611, 0.5032, 0.7751], ["O", 0.2329, 0.472, 0.6548], ["Ti", 0.5595, 0.6001, 0.655], ["Hf", 0.7727, 0.5728, 0.7978], ["Hf", 0.1131, 0.8534, 0.9066], ["O", 0.7715, 0.3924, 0.7838], ["O", 0.429, 0.1604, 0.7133], ["Hf", 0.6082, 0.6069, 0.5273], ["O", 0.9473, 0.4563, 0.5786], ["O", 0.0059, 0.7986, 0.954], ["Hf", 0.4111, 0.8307, 0.5922], ["O", 0.0093, 0.7748, 0.8554], ["O", 0.0357, 0.0133, 0.4881], ["O", 0.2185, 0.4506, 0.5763], ["O", 0.3386, 0.4057, 0.7364], ["O", 0.9295, 0.2254, 0.5368], ["O", 0.2511, 0.9336, 0.947], ["O", 0.5069, 0.3401, 0.7821], ["Hf", 0.8439, 0.8466, 0.8294], ["O", 0.7367, 0.7002, 0.8509], ["O", 0.6434, 0.4857, 0.8393], ["O", 0.5221, 0.0032, 0.4811], ["Ti", 0.0841, 0.8337, 0.6274], ["Hf", 0.3892, 0.8763, 0.8998], ["O", 0.3751, 0.9754, 0.5583], ["Hf", 0.0678, 0.5092, 0.625], ["Ti", 0.4083, 0.7363, 0.7893], ["O", 0.1851, 0.5172, 0.8502], ["Hf", 0.0883, 0.9403, 0.7421], ["O", 0.3285, 0.6706, 0.7271], ["O", 0.4792, 0.8023, 0.843], ["O", 0.1192, 0.6189, 0.9876], ["Ti", 0.6423, 0.3269, 0.8153], ["O", 0.2044, 0.2567, 0.4871], ["O", 0.4589, 0.0693, 0.8036], ["Hf", 0.8966, 0.3927, 0.5163], ["O", 0.735, 0.466, 0.5426], ["O", 0.4322, 0.236, 0.5254], ["O", 0.6877, 0.9181, 0.7922], ["O", 0.2034, 0.2853, 0.8143], ["Hf", 0.1582, 0.1003, 0.8456], ["O", 0.0472, 0.6801, 0.6108], ["O", 0.9951, 0.1934, 0.8286], ["O", 0.2518, 0.7238, 0.8975], ["Hf", 0.6008, 0.3055, 0.5509], ["O", 0.7019, 0.3175, 0.6056], ["O", 0.252, 0.8237, 0.6312], ["O", 0.6307, 0.127, 0.9853]]}, "definitions": "The barrier for holes is the channel's valence edge less the insulator's, and that for electrons is the insulator's conduction edge less the channel's. By our own rule, the glass's valence edge passes over one filled level for every 20 anions, which in oxides usually puts it 0.2 to 0.7 eV under the highest, and with nitrogen can put it further. Its conduction edge passes over up to as many empty levels that are spread over fewer than ten atoms.", "run_times": ["r²SCAN and HSE06 on the channel's crystal in our DFT code (8 atoms): 120 s on 16 vCPUs (Intel Xeon).", "melt, quench and vibrations of the glass with PET-MAD, 6 runs (99 atoms): 1,071 to 1,687 s each on 4 vCPUs (AMD EPYC, Intel Xeon).", "r²SCAN relaxation of the glass in our DFT code, 6 runs (99 atoms): 210 to 593 s each on 16 vCPUs (AMD EPYC).", "levels of the glass in our DFT code, once with HSE06 and twice with dielectric-dependent PBE0, 6 runs (99 atoms): 359 to 707 s each on 16 vCPUs (AMD EPYC, Intel Xeon).", "melt and quench of the insulator on the channel with PET-MAD, 10 runs (215 atoms): 552 to 2,892 s each on 16 vCPUs (AMD EPYC, Intel Xeon).", "r²SCAN relaxation of the stack in our DFT code, 10 runs (215 atoms): 190 to 513 s each on 16 vCPUs (AMD EPYC, Intel Xeon)."]}